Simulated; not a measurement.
{"formula": "HfNbN", "space_group": "P4/nmm", "property": "electric field gradients and quadrupole couplings", "method": {"name": "r²SCAN", "program": "dft", "known_error": "In our tests on 74 crystals, 83 quadrupole couplings of various elements lay typically 10% from the measured ones, and within 25% four times in five, though small ones can be far off."}, "notes": ["The gradients are for atoms at rest. Vzz is the tensor's principal value of largest size. A coupling is the size of eQVzz/h, for the isotope's tabulated quadrupole moment Q (Stone, IAEA, INDC(NDS)-0833, 2021).", "Spin–orbit coupling is left out, which can move the gradients at and beside Hf. In our tests it moved some heavy elements' by next to nothing, and Bi's in Bi₂Se₃ by over half."], "caution": "Some of these results are doubtful; see the notes after them.", "values": {"sites": {"Hf": {"Vzz_1e21_V_per_m2": -20.0, "asymmetry": 0.0, "isotope": "177Hf", "quadrupole_coupling_size_MHz": 1629, "highest_NQR_line_MHz": 349}, "Nb": {"Vzz_1e21_V_per_m2": 0.54, "asymmetry": 0.0, "Vzz_axis": "along c (towards a neighbouring N)", "isotope": "93Nb", "quadrupole_coupling_size_MHz": 4.2, "highest_NQR_line_MHz": 0.701}, "N": {"Vzz_1e21_V_per_m2": -1.43, "asymmetry": 0.0, "isotope": "14N", "quadrupole_coupling_size_MHz": 0.708, "highest_NQR_line_MHz": 0.531}}}, "structure": {"origin_choice": 2, "cell": {"a": 3.285, "c": 7.812}, "sites": [["Hf", "2c", 0.25, 0.25, 0.149], ["Nb", "2c", 0.25, 0.25, 0.5852], ["N", "2c", 0.25, 0.25, 0.8688]], "relaxed_in": "r²SCAN", "starting_structure": "a calculated one from the Alexandria database"}, "ground_state": {"method": "r²SCAN", "program": "dft", "energy_above_hull_meV_per_atom": 45, "magnetic_order": "none"}, "notes_on_the_results": {"notes": ["At Nb, a coarser mesh of k-points changes the gradient by 7%.", "By Löwdin's projections, Nb's d orbitals hold 4.32 electrons, and dxy + dx²−y² − (dxz + dyz)/2 − dz² is +0.34, with z along the axis of Vzz. These counts move charge from anions to cations, so they compare only between sites with like neighbours, and to about 0.03 electron. A positive imbalance makes Vzz more positive, but uneven p orbitals, which aren't counted, often outweigh it.", "At Hf and N, a coarser mesh of k-points may change the gradient by up to a quarter, or by 0.04 × 10²¹ V/m² where it is small."]}, "run_times": {"this_property": ["r²SCAN single point with electric field gradients (6 atoms, 4,536 k-points): 6 s on 16 vCPUs (AMD EPYC).", "r²SCAN single point with electric field gradients (6 atoms, 2,250 k-points): 39 s on 4 vCPUs (Intel Xeon).", "r²SCAN single point (6 atoms, 1,024 k-points): 16 s on 4 vCPUs (Intel Xeon).", "Together these used 5.3 vCPU-minutes."]}}